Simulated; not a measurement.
{"formula": "AgAlO2", "space_group": "Pna2_1", "property": "Seebeck coefficient against doping and temperature", "of": {"carriers": "electrons"}, "method": {"name": "Boltzmann equation at a constant relaxation time, on HSE06's bands with spin–orbit coupling, as our own script fitted them to its levels and r²SCAN's", "program": "The DFT code and BoltzTraP2 26.3.1"}, "notes": ["BoltzTraP2 interpolated the bands from 139 k-points that symmetry leaves distinct, and misses further points near the edges by about 1 meV.", "Each mass is that of one parabolic band with as many electrons and the same conductivity or Seebeck coefficient.", "The values without an axis are for grains of all orientations side by side.", "While one sign of carrier conducts, the coefficient depends on how the relaxation time changes with energy, and not on its length. The second set of values has scattering in proportion to the density of states, which in doped crystals missed measurements by more, nearly always falling short, and sometimes had the wrong sign.", "The highest power factor is sought among the dopings of 10¹⁷ to 10²¹ per cm³ that give the coefficient the carriers' own sign, and leave the Fermi level within 0.5 eV of the gap.", "Doping only moves the Fermi level in the static crystal's bands, which is crude at 10²¹ per cm³. Phonon drag and polarons are left out, and whether the crystal can be so doped or so heated isn't calculated.", "The remaining notes are on the crystal's structure and ground state.", "A real form can lie above another if it is made at high pressure or temperature. DFT can also misrank two forms, as r²SCAN puts rutile above anatase, and hcp Co above bcc.", "r²SCAN puts Cu's and Ag's filled d levels too high, so such a compound's gap is typically 0.8 to 1.5 eV too narrow, and can close."], "caution": "Some of these results are doubtful; see the notes after them.", "structure": {"cell": {"a": 5.395, "b": 6.97, "c": 5.417}, "sites": [["Ag", "4a", 0.053, 0.135, 0], ["Al", "4a", 0.0643, 0.6245, -0.0002], ["O", "4a", 0.0313, 0.5682, 0.3145], ["O", "4a", 0.1217, 0.1735, 0.4355]], "relaxed_in": "r²SCAN", "starting_structure": "a measured one from the Crystallography Open Database"}, "values": {"net_doping_per_cm3": [1e+18, 1e+19, 1e+20, 1e+21], "seebeck_coefficient_microvolt_per_K": {"300 K": [-373, -186, -55, null], "600 K": [-464, -269, -104, null], "900 K": [-517, -321, -142, null]}, "seebeck_coefficient_with_scattering_by_density_of_states_microvolt_per_K": {"300 K": [-324, -145, -35, null], "600 K": [-415, -223, -71, null], "900 K": [-468, -273, -102, null]}, "seebeck_coefficient_by_axis_microvolt_per_K": {"a": {"300 K": [-373, -186, -55, null], "600 K": [-464, -269, -104, null], "900 K": [-517, -321, -142, null]}, "b": {"300 K": [-372, -185, -55, null], "600 K": [-463, -269, -103, null], "900 K": [-516, -320, -142, null]}, "c": {"300 K": [-374, -186, -55, null], "600 K": [-464, -270, -104, null], "900 K": [-518, -321, -143, null]}}, "conductivity_over_relaxation_time_1e18_per_ohm_m_s": {"300 K": [0.071, 0.71, 6.7, null], "600 K": [0.069, 0.69, 6.6, null], "900 K": [0.068, 0.67, 6.5, null]}, "conductivity_over_relaxation_time_by_axis_1e18_per_ohm_m_s": {"a": {"300 K": [0.061, 0.6, 5.8, null], "600 K": [0.059, 0.59, 5.7, null], "900 K": [0.058, 0.58, 5.6, null]}, "b": {"300 K": [0.08, 0.8, 7.5, null], "600 K": [0.078, 0.78, 7.4, null], "900 K": [0.076, 0.76, 7.3, null]}, "c": {"300 K": [0.072, 0.72, 6.9, null], "600 K": [0.071, 0.7, 6.8, null], "900 K": [0.069, 0.69, 6.7, null]}}, "fermi_level_above_the_conduction_band_bottom_eV": {"300 K": [-0.05, 0.03, 0.19, null], "600 K": [-0.15, -0.02, 0.18, null], "900 K": [-0.27, -0.09, 0.16, null]}, "conductivity_mass_in_electron_masses": {"300 K": [0.4, 0.4, 0.42, null], "600 K": [0.41, 0.41, 0.42, null], "900 K": [0.42, 0.42, 0.43, null]}, "seebeck_mass_in_electron_masses": {"300 K": [0.39, 0.39, 0.4, null], "600 K": [0.4, 0.4, 0.4, null], "900 K": [0.4, 0.4, 0.41, null]}, "highest_power_factor_over_relaxation_time_1e10_W_per_m_K2_s": {"300 K": 2.6, "600 K": 7.3, "900 K": 13}, "doping_at_that_power_factor_per_cm3": {"300 K": 2e+19, "600 K": 6e+19, "900 K": 1e+20}, "seebeck_coefficient_at_that_power_factor_microvolt_per_K": {"300 K": -134, "600 K": -134, "900 K": -135}, "gap_of_these_bands_eV": 2.35}, "ground_state": {"method": "r²SCAN", "program": "dft", "energy_above_hull_meV_per_atom": 83, "magnetic_order": "none"}, "notes_on_the_results": {"notes": ["The bands are r²SCAN's, corrected by a fit to HSE06's own levels at 38 k-points. Near the edges the fit misses a point that is left out of it by about 2 meV, on average.", "The bands have a gap of 2.35 eV, against a gap of 1.23 eV in r²SCAN with spin–orbit coupling.", "Within 0.3 eV of their bottom, the conduction bands have minima at Γ (one valley).", "A null Seebeck coefficient at one doping is where the Fermi level would lie over 0.5 eV beyond the gap, which wasn't calculated.", "The remaining notes are on the crystal's structure and ground state.", "The crystal lies 83 meV per atom above another structure of this formula, a measured one (COD 1509232) in space group P6_3/mmc."], "on_the_method": {"known_error": "In our only tests with gaps over 1 eV in r²SCAN, on three oxides and TiCoSb, whose gaps reach 2.2 eV, it fell short of all 14 measured coefficients, typically by a third."}}, "run_times": {"this_property": ["r²SCAN+SOC single point with band energies, 5 runs (16 atoms, 54 k-points): from 19 s (bands at 29 k-points) to 36 s (bands at 87 k-points) on 16 vCPUs (AMD EPYC), summing to 2.1 min.", "Gaussian-process model of a hybrid's correction to the bands, 3 runs: 1 to 2 s each on 4 vCPUs (Intel Xeon), summing to 4 s.", "HSE06+SOC single point with band energies, 3 runs (16 atoms, 3×3×3 k-mesh, light settings): from 3.0 min (bands at 9 k-points) to 5.0 min (bands at 12 k-points) on 16 vCPUs (AMD EPYC), summing to 11 min.", "BoltzTraP2, band interpolation and Boltzmann transport (16 atoms, 26 bands, 139 irreducible k-points): 8 s on 4 vCPUs (AMD EPYC).", "BoltzTraP2, band interpolation and search for valleys (16 atoms, 26 bands, 139 irreducible k-points): 3 s on 4 vCPUs (AMD EPYC).", "Together these used 3.6 vCPU-hours."]}}